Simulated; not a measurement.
{"material": "amorphous Si₅₃Al₄₇ oxynitride with 28% N", "family": "silicate glasses and oxynitrides", "design": {"base": "Si", "second": "Al", "second_percent": 47, "third": null, "third_percent": 0, "fourth": null, "fourth_percent": 0, "nitrogen": 28}, "nominal_atomic_percent": {"Al": 18.44, "N": 17.01, "O": 43.75, "Si": 20.8}, "method": "One cell of this glass, which learned potentials quenched from the melt and DFT then relaxed. One cell's values scatter about the glass's. Springs kept the hot anions from pairing. So fast a quench leaves more disorder than a real glass has, and the composition may really crystallise or unmix. VASP then calculated the cells in r²SCAN+rVV10 at one k-point, without spin. A cell counts as relaxed if no force is over 0.15 eV/Å. A learned potential proposes how the ions follow a strain or a field, and directions in which it slides are pinned. That can leave one cell's modulus a fifth too high. The moduli are Voigt's averages, an upper bound. Neighbours are counted within 1.32 times the cation's usual distance to its three nearest anions, and their means are over the cations. The mean bond length averages each kind of bond's median. The formation energy is from the elements' crystals and molecules, whose runs had their own cutoff and k-meshes, with no correction. The electrons' responses are plain r²SCAN's. The spectrum is of independent electrons on a finer mesh, with the empty bands raised by HSE06's shift. Tauc's line is fitted where α is 30,000 to 200,000 per cm, and no gap is given where it ends well below the cells' lowest transitions. The index is at 633 nm, from ε∞ in a finite field, with that spectrum's dispersion.", "check_against_measurements": {"summary": "Against measurements on dense films and bulk glasses of oxides and oxynitrides, this method's mean error, and its root-mean-square error in a change, were: density 1% low and 5% (45 cases); Young's modulus 18% low and 21% (29 cases); index 1% high and 3% (34 cases); dielectric constant κ 3% low and 37% (76 cases); Tauc gap 13% low and 23% (31 cases, and 1 with no value). Over amorphous materials of all sorts, they were 1% high and 2% for 50 bond lengths, and 1% high and 13% for 53 coordination numbers. No formation energy or thermal conductivity was compared.", "properties": {"density": {"bar": "met", "least_change_taken_as_resolved": "12%"}, "Young's modulus": {"bar": "missed, with an error in a change of 21% (23% among films), against a bar of 11% and 64% for predicting no change", "least_change_taken_as_resolved": "26%"}, "refractive index": {"bar": "missed, with an error in a change of 4.1% among films, against a bar of 3.5% and 19% for predicting no change", "least_change_taken_as_resolved": "7%"}, "dielectric constant κ": {"bar": "missed, with an error in a change of 37% (45% among films), against a bar of 15% and 90% for predicting no change", "least_change_taken_as_resolved": "45%"}, "Tauc gap": {"bar": "missed, with an error in a change of 23%, against a bar of 9% and 39% for predicting no change", "least_change_taken_as_resolved": "26%"}, "mean bond length": {"bar": "missed, with an error in a change of 2.7% among films, against a bar of 2% and 22% for predicting no change", "least_change_taken_as_resolved": "4%"}, "mean coordination number": {"bar": "missed, with an error in a change of 13% (15% among films), against a bar of 10% and 69% for predicting no change", "least_change_taken_as_resolved": "17%"}}}, "atoms_in_the_cell": {"Al": 19, "N": 17, "O": 45, "Si": 21}, "density_g_per_cm3": 2.962, "youngs_modulus_gpa": 158.044, "mean_coordination": 4.175, "mean_bond_length_angstrom": 1.755, "formation_energy_ev_per_atom": -2.512, "bulk_modulus_gpa": 116.734, "shear_modulus_gpa": 62.009, "failures": [], "structure_from_the_learned_potential": {"cubic_cell_side_angstrom": 10.516, "positions_angstrom": {"Al": [[10.236, 9.516, 7.229], [8.788, 0.64, 10.194], [2.847, 5.39, 4.524], [10.063, 5.937, 4.063], [8.891, 4.593, 1.645], [7.413, 2.355, 3.566], [4.294, 5.404, 2.234], [6.624, 9.552, 0.216], [0.269, 6.869, 8.89], [8.98, 7.37, 1.079], [4.163, 6.784, 6.845], [5.902, 5.185, 4.594], [7.945, 8.11, 8.73], [4.785, 0.205, 2.599], [1.204, 7.477, 5.888], [0.082, 2.479, 0.235], [8.097, 7.684, 5.854], [9.957, 1.364, 5.283], [2.567, 8.606, 8.703]], "N": [[4.959, 6.503, 0.789], [7.875, 3.14, 1.984], [7.129, 9.055, 4.866], [2.53, 6.156, 6.252], [7.709, 4.177, 7.332], [0.071, 4.012, 1.179], [4.477, 9.307, 3.705], [9.633, 4.38, 5.004], [3.008, 4.145, 1.572], [9.191, 2.239, 9.252], [1.235, 4.949, 3.671], [1.876, 8.4, 4.473], [3.671, 1.948, 10.152], [10.131, 0.826, 0.856], [10.407, 8.52, 1.358], [8.327, 1.239, 4.666], [5.02, 0.162, 6.235]], "O": [[6.41, 0.742, 3.192], [0.544, 2.196, 4.222], [1.171, 2.432, 9.259], [6.226, 8.09, 9.542], [6.909, 3.26, 9.772], [1.437, 6.296, 1.419], [5.386, 3.069, 1.352], [6.927, 3.67, 4.729], [7.564, 5.947, 5.198], [2.982, 4.078, 8.221], [1.679, 3.803, 5.994], [2.525, 0.453, 5.097], [2.748, 1.319, 7.557], [9.245, 7.182, 9.658], [9.973, 7.206, 5.312], [0.726, 8.049, 7.55], [5.339, 0.139, 8.941], [6.073, 5.901, 2.917], [3.622, 1.441, 2.263], [2.963, 9.826, 9.82], [8.672, 8.814, 7.215], [8.12, 9.591, 9.757], [3.9, 7.262, 8.601], [7.387, 6.889, 7.467], [4.323, 4.551, 4.077], [5.029, 10.138, 0.867], [7.766, 5.8, 0.782], [2.628, 8.589, 1.82], [0.67, 5.387, 8.096], [7.153, 0.978, 0.46], [1.546, 7.667, 9.881], [5.368, 5.448, 6.441], [0.807, 10.445, 3.087], [3.465, 6.653, 3.345], [9.298, 6.167, 2.531], [8.737, 9.872, 2.77], [5.766, 5.542, 8.947], [4.895, 2.455, 7.802], [7.249, 8.108, 1.401], [4.993, 7.926, 5.93], [7.24, 1.477, 7.665], [0.048, 0.119, 8.46], [10.258, 2.147, 6.803], [0.106, 10.172, 5.608], [2.819, 9.276, 7.103]], "Si": [[5.132, 6.848, 9.676], [6.51, 6.6, 1.496], [6.845, 2.606, 0.763], [8.129, 4.402, 5.656], [5.679, 1.044, 7.577], [1.369, 10.007, 4.499], [0.631, 3.678, 4.732], [0.047, 1.745, 8.308], [7.725, 10.368, 3.94], [3.172, 8.267, 3.345], [4.158, 0.297, 10.098], [1.427, 4.732, 1.866], [1.911, 4.814, 7.253], [7.785, 2.828, 8.467], [3.786, 2.671, 1.221], [3.382, 2.513, 8.52], [10.175, 10.113, 1.979], [1.397, 7.855, 1.045], [6.592, 5.456, 7.579], [5.438, 9.266, 5.17], [3.288, 0.192, 6.501]]}}, "structure_relaxed_by_dft": {"cubic_cell_side_angstrom": 10.492, "positions_angstrom": {"Al": [[10.22, 9.493, 7.214], [8.77, 0.644, 10.174], [2.841, 5.352, 4.506], [10.021, 5.922, 4.058], [8.856, 4.591, 1.635], [7.39, 2.341, 3.573], [4.293, 5.366, 2.233], [6.598, 9.544, 0.207], [0.257, 6.843, 8.872], [8.954, 7.362, 1.076], [4.157, 6.757, 6.832], [5.887, 5.166, 4.585], [7.92, 8.098, 8.71], [4.77, 0.2, 2.605], [1.2, 7.458, 5.871], [0.093, 2.483, 0.22], [8.078, 7.665, 5.845], [9.947, 1.353, 5.265], [2.541, 8.585, 8.672]], "N": [[4.933, 6.489, 0.794], [7.851, 3.141, 2.004], [7.122, 9.021, 4.848], [2.523, 6.138, 6.231], [7.704, 4.166, 7.328], [0.054, 4.022, 1.152], [4.478, 9.267, 3.694], [9.608, 4.358, 4.986], [2.986, 4.136, 1.565], [9.189, 2.24, 9.232], [1.219, 4.938, 3.658], [1.872, 8.371, 4.454], [3.661, 1.94, 10.136], [10.128, 0.836, 0.843], [10.384, 8.509, 1.346], [8.312, 1.231, 4.667], [5.019, 0.16, 6.221]], "O": [[6.386, 0.747, 3.201], [0.55, 2.185, 4.195], [1.193, 2.451, 9.223], [6.205, 8.074, 9.521], [6.904, 3.266, 9.762], [1.436, 6.293, 1.425], [5.362, 3.086, 1.353], [6.904, 3.652, 4.73], [7.546, 5.934, 5.192], [2.99, 4.087, 8.2], [1.686, 3.785, 5.973], [2.529, 0.456, 5.07], [2.737, 1.332, 7.526], [9.213, 7.166, 9.638], [9.944, 7.184, 5.314], [0.729, 8.024, 7.538], [5.34, 0.13, 8.936], [6.062, 5.885, 2.917], [3.611, 1.438, 2.274], [2.95, 9.797, 9.793], [8.653, 8.801, 7.2], [8.102, 9.578, 9.733], [3.876, 7.24, 8.577], [7.369, 6.874, 7.454], [4.316, 4.518, 4.06], [5.011, 10.117, 0.876], [7.734, 5.79, 0.777], [2.639, 8.568, 1.804], [0.656, 5.366, 8.067], [7.135, 0.987, 0.461], [1.536, 7.642, 9.853], [5.354, 5.42, 6.428], [0.817, 10.423, 3.069], [3.461, 6.621, 3.338], [9.269, 6.162, 2.525], [8.719, 9.865, 2.749], [5.745, 5.527, 8.932], [4.887, 2.449, 7.801], [7.22, 8.106, 1.403], [4.988, 7.895, 5.919], [7.234, 1.47, 7.658], [0.078, 0.12, 8.436], [10.234, 2.15, 6.779], [0.114, 10.143, 5.594], [2.81, 9.261, 7.081]], "Si": [[5.107, 6.833, 9.659], [6.482, 6.596, 1.496], [6.827, 2.615, 0.777], [8.112, 4.385, 5.648], [5.672, 1.038, 7.566], [1.375, 9.977, 4.479], [0.63, 3.664, 4.714], [0.067, 1.744, 8.28], [7.714, 10.341, 3.935], [3.17, 8.235, 3.334], [4.143, 0.291, 10.083], [1.409, 4.729, 1.852], [1.909, 4.802, 7.23], [7.778, 2.823, 8.457], [3.765, 2.664, 1.227], [3.363, 2.514, 8.511], [10.162, 10.099, 1.96], [1.395, 7.845, 1.036], [6.578, 5.437, 7.568], [5.435, 9.235, 5.158], [3.287, 0.2, 6.478]]}}, "run_times": ["melt and quench on the learned potential PET-MAD-S 1.6 (with VASP's single points, to correct its pressure), 6 runs (99 to 102 atoms): 6,686 to 7,732 s each on 4 vCPUs (AMD EPYC).", "r²SCAN+rVV10 relaxation in VASP, 6 runs (99 to 102 atoms): 229 to 351 s each on 16 vCPUs (AMD EPYC, Intel Xeon).", "r²SCAN response to a field in VASP, 4 runs (99 to 102 atoms): 1,022 to 1,433 s each on 16 vCPUs (AMD EPYC).", "r²SCAN+rVV10 force constants in VASP, 4 runs (99 to 102 atoms): 505 to 818 s each on 16 vCPUs (AMD EPYC).", "r²SCAN+rVV10 elastic constants in VASP, 6 runs (99 to 102 atoms): 634 to 1,021 s each on 16 vCPUs (AMD EPYC).", "HSE06 levels in VASP, 4 runs (99 to 102 atoms): 87 to 134 s each on 16 vCPUs (AMD EPYC, Intel Xeon).", "r²SCAN optical spectrum in VASP, 4 runs (99 to 102 atoms): 412 to 711 s each on 16 vCPUs (AMD EPYC)."]}